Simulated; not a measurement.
{"formula": "MgCuAg14", "space_group": "Amm2", "property": "plasma frequency and Fermi velocity", "method": {"name": "r²SCAN", "program": "The DFT code and BoltzTraP2 26.3.1", "known_error": "In our tests on 28 metals, its plasma frequencies missed the measured ones by 13% in the median and were mostly too high, most of all in the magnets Fe and FeSn, at 1.7 and 2.6 times the measured."}, "notes": ["BoltzTraP2 interpolated the bands from 13422 irreducible k-points. The sums over the Fermi surface are at 300 K, without spin–orbit coupling. The plasma frequency is Drude's, unscreened. All electrons are taken to have one mean free path λ, which isn't calculated. Correlations that make electrons heavier are left out."], "values": {"plasma_frequency_eV": 7.47, "rms_fermi_velocity_1e5_m_per_s": 11.8, "resistivity_times_mean_free_path_1e-16_ohm_m2": 11.1, "lowest_plasma_frequency_eV": 6.74, "highest_plasma_frequency_eV": 7.9, "resistivity_times_mean_free_path_along_best_axis_1e-16_ohm_m2": 10.0, "resistivity_times_mean_free_path_along_worst_axis_1e-16_ohm_m2": 13.1}, "structure": {"cell": {"a": 9.416, "b": 5.782, "c": 9.994}, "sites": [["Mg", "2a", 0, 0, 0], ["Cu", "2a", 0, 0, 0.4976], ["Ag", "2b", 0.5, 0, 0.3339], ["Ag", "2b", 0.5, 0, 0.833], ["Ag", "4c", 0.2441, 0, 0.6641], ["Ag", "4c", 0.2511, 0, 0.1657], ["Ag", "4d", 0, 0.2481, 0.249], ["Ag", "4e", 0.5, 0.2488, 0.5826], ["Ag", "8f", 0.2446, 0.2481, 0.4171]], "relaxed_in": "r²SCAN", "starting_structure": "a calculated one from the Alexandria database"}, "ground_state": {"method": "r²SCAN", "program": "dft", "energy_above_hull_meV_per_atom": 30, "magnetic_order": "none"}, "notes_on_the_results": {"notes": ["The plasma frequency is 7.90 eV along b, 7.73 along c and 6.74 along a, with a root mean square of 7.47. On their own k-mesh, these sums have 0.26 states per eV and atom at the Fermi level.", "The resistivity times λ is 10.0 × 10⁻¹⁶ Ω m² along b, 10.5 along c and 13.1 along a, with a harmonic mean of 11.1."]}, "run_times": {"this_property": ["r²SCAN single point with band energies, 55 runs (16 atoms, 180 k-points): from 24 s (bands at 60 k-points) to 4.8 min (bands at 516 k-points) on 16 vCPUs, summing to 1.9 h.", "BoltzTraP2, band interpolation and Boltzmann transport, 5 runs (16 atoms, 8 bands): from 13 s (60 irreducible k-points) to 73 s (2,456 irreducible k-points) on 4 vCPUs (AMD EPYC), summing to 2.6 min.", "BoltzTraP2, band interpolation and Boltzmann transport, 2 runs (16 atoms, 8 bands): 2.3 min (6,440 irreducible k-points) and 12 min (13,422 irreducible k-points) on 32 vCPUs (AMD EPYC).", "Together these used 39 vCPU-hours."]}}